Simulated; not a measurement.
{"formula": "Ba2Sn3", "space_group": "Cmce", "property": "orbital make-up of the electronic states", "method": {"name": "r²SCAN, with Löwdin's projections of the states", "program": "our DFT code", "known_error": "In our tests on 61 crystals, our DFT code and VASP agreed within 0.05 eV on a centre and 1 point on a share nine times in ten, but another choice of orbitals often changes a share by 10 to 60% of itself, and typically moves a centre by 0.1 eV, or by 0.3 for an early metal's d and 0.7 for a metal's p."}, "notes": ["Our DFT code projects the states on free atoms' orbitals, made orthogonal by Löwdin's method, and our own script averages over energy, so counts and shares are approximate.", "A shell's centre is the mean energy of the middle 80% of its filled states, over all its element's atoms, and its marks are the means around their 10% and 90% points. Its count includes its share of the bonds, so a formally empty shell has one too.", "Energies are from the Fermi level, and states are counted down to −17 eV. A shell may have gaps between its marks, so its centre is a mean and needn't be a level. Weight in a distant band can pull a mark far out, and the centre too.", "Densities of states are of both spins, and are converged to about 5%, except beside narrow peaks and in dips. Those at the Fermi level are averaged over about 0.1 eV, so beside a steep edge they take in its tail.", "The rest of the states lies in shells that aren't named, such as most elements' outer s, or in no orbital, as between the atoms. Most metals' empty p shells aren't projected on, so their neighbours' counts and shares take in part of that weight.", "The empty d shell of Ba is projected on for the shares, and not for the counts.", "The d shell of Ba is wide enough to take in part of the neighbours' states, so its weight at the Fermi level can be too high.", "These states are calculated without spin–orbit coupling, which would split Ba 5p and Sn 5p."], "values": {"filled_shells": {"Ba 5p": {"electrons_per_atom": 6.0, "centre_eV": -14.01, "lower_mark_eV": -14.2, "upper_mark_eV": -13.8}, "Sn 5s": {"electrons_per_atom": 1.6, "centre_eV": -6.97, "lower_mark_eV": -9.1, "upper_mark_eV": -3.5}, "Sn 5p": {"electrons_per_atom": 3.2, "centre_eV": -2.08, "lower_mark_eV": -6.7, "upper_mark_eV": -0.4}}, "states_at_the_fermi_level_per_eV_per_atom": 0.59, "mean_states_per_eV_per_atom_in_ranges_from_the_fermi_level": {"−1.5 to 0 eV": 0.64, "−0.3 to 0 eV": 0.55, "0 to 0.3 eV": 0.46, "0 to 1.5 eV": 0.46}, "shares_at_the_fermi_level_percent": {"Sn 5p": 56, "Ba 5d": 33, "Sn 5s": 6, "the rest": 5}, "states_at_the_fermi_level_per_eV_per_atom_of_its_element": {"Ba 5d": 0.49, "Sn 5s": 0.058, "Sn 5p": 0.56}}, "structure": {"cell": {"a": 6.635, "b": 11.927, "c": 8.986}, "sites": [["Ba", "8f", 0, 0.1529, 0.4], ["Sn", "4a", 0, 0, 0], ["Sn", "8e", 0.25, 0.3978, 0.25]], "relaxed_in": "r²SCAN", "starting_structure": "a calculated one from the Alexandria database"}, "ground_state": {"method": "r²SCAN", "program": "our DFT code", "energy_above_hull_meV_per_atom": 88, "magnetic_order": "none"}, "notes_on_the_results": {"notes": ["Within 1.5 eV of the Fermi level the density of states, per eV and atom and averaged over about 0.1 eV, is highest (0.80) at −1.35 eV. Within 1.5 eV of the Fermi level it is lowest (0.31) at +1.15 eV."]}, "run_times": {"this_property": ["Our DFT code, r²SCAN single point with density of states, 2 runs (10 atoms, 144 k-points, 1,152-point k-mesh for the density of states): 41 to 42 s each on 16 vCPUs (AMD EPYC).", "Of these, the runs added for the analysis of the shells (methods run: r²SCAN) used 11 vCPU-minutes.", "Of these, the runs added for the analysis of the Fermi level (methods run: r²SCAN) used 11 vCPU-minutes.", "A calculation may also rest on runs that weren't added for it."]}}